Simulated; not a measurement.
{"formula": "Ba3Hf2Se7", "space_group": "I4/mmm", "property": "electronic permittivity and Born charges", "method": {"name": "HSE06 perturbation theory, with the ions held, on the structure from r²SCAN+rVV10", "program": "dft", "known_error": "In our tests of HSE06 on 19 crystals without moments, the electronic permittivity was typically 2% from the measured one, and at worst 35% too low."}, "notes": ["Those differ slightly, which adds to the error of any difference between the runs, and can by itself fail a check.", "The structure's stability wasn't tested in HSE06.", "The values leave out spin–orbit coupling."], "caution": "Some of these results are doubtful; see the notes after them.", "structure": {"cell": {"a": 5.172, "c": 26.568}, "sites": [["Ba", "2a", 0, 0, 0], ["Ba", "4e", 0, 0, 0.1804], ["Hf", "4e", 0, 0, 0.3991], ["Se", "2b", 0, 0, 0.5], ["Se", "4e", 0, 0, 0.3008], ["Se", "8g", 0, 0.5, 0.0958]], "relaxed_in": "r²SCAN+rVV10", "starting_structure": "a calculated one from the Alexandria database"}, "values": {"electronic_permittivity": null, "refractive_index": null, "principal_refractive_indices": null, "birefringence": null, "reflectance_below_the_gap": null, "electronic_polarisability_Å3_per_formula_unit": null, "electronic_permittivity_tensor": null, "born_charges_e": null}, "ground_state": {"method": "r²SCAN+rVV10", "program": "dft", "energy_above_hull_meV_per_atom": 50, "magnetic_order": "none"}, "notes_on_the_results": {"notes": ["The numbers that follow are only as calculated, and are too unsure to count as results. The response to a field didn't converge with the k-points of our usual mesh, and no finer one was run.", "Electronic permittivity ε∞, with the ions held: 7.32 in the plane of a and b and 6.78 along c, with a mean of 7.14. Well below the gap and above the vibrations, the mean gives a refractive index of 2.672, and the birefringence is 0.103, with the lower index for a field along c.", "Born charges in e, as means over directions: Ba1 +2.89 (principal values +2.52, +3.08 and +3.08), Ba2 +2.82 (principal values +2.60, +2.60 and +3.25), Hf +7.14 (principal values +6.04, +7.69 and +7.69), Se1 −3.25 (principal values −5.07, −2.34 and −2.34), Se2 −3.00 (principal values −4.61, −2.20 and −2.20), Se3 −3.39 (principal values −6.13, −2.33 and −1.70).", "Where the gap without exact exchange is narrow or closed, as it is here, HSE06's electronic permittivity can be far off.", "The remaining notes are on the crystal's structure and ground state.", "At its size, the gap in r²SCAN+rVV10 is typically 20 to 40% too narrow, by our tests, and can be under half the real one."]}, "run_times": {"this_property": ["HSE06 single point (12 atoms, 25 k-points): 25 s on 16 vCPUs (Intel Xeon).", "HSE06 DFPT permittivity and Born charges with their ground state (12 atoms, 25 k-points): 13 min on 32 vCPUs (Intel Xeon).", "r²SCAN DFPT permittivity and Born charges with their ground state (12 atoms, 25 k-points): 9.7 min on 4 vCPUs (Intel Xeon).", "r²SCAN DFPT permittivity and Born charges with their ground state (12 atoms, 72 k-points, 243-point k-mesh for the density and further k-points of its own for the field's response): 2.7 min on 16 vCPUs (AMD EPYC).", "Together these used 8.4 vCPU-hours."]}}